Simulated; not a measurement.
{"material": "amorphous SiO₂/largely crystalline HfO₂ with an oxide layer of 75% Ag and 25% Mo", "family": "dipole layers between amorphous silica and largely crystalline hafnia", "design": {"dopant": "Mo", "codopant": "Ag", "share": 75}, "added_cations_1e14_per_cm2": {"Ag": 5.44, "Mo": 1.81}, "method": "Learned potentials made this structure. NEP89 quenched the two films, and PET-MAD relaxed them, and then, with every mass set to 25 u, melted the middle of the stack at 5000 K, held it at 3200 K for 4.5 ps, cooled it to 1400 K in 9 ps and then to 100 K, and relaxed it. r²SCAN at 500 eV (PAW, Γ point, dipole correction) then relaxed it for up to 12 steps, towards 0.12 eV/Å. Atoms tagged 0 stayed where the potentials put them, and those tagged 2 moved as one body. The undoped stacks' and crystalline oxides' values were calculated beforehand in the DFT code, with the same PAW files. A threshold shift is the vacuum step of a blank, which is the same stack with a layer of HfO₂, less this stack's.", "check_against_measurements": "This method missed its check: for six elements, differences between mean shifts were 0.32 V off, where 0.25 was allowed and predicting no change gives 0.44. That supports a large change's direction, and not its size. The other quantities are unchecked. No measured shift was compared for Ag. No measured shift was compared for Mo.", "limits": "There is no silicon channel, gate metal or fixed charge, and the layer was put at the interface by hand. The potentials have no explicit long-range electrostatics. PET-MAD's energies favour large dipoles more than r²SCAN's do, so it probably exaggerates differences between layers. The slab's free faces can set its gap. The melt's height is fixed by an assumed volume for each oxide, which the added thickness mostly repeats.", "note": "This is one small glass. Its step scatters from glass to glass by 0.6 to 1.2 V, depending on the layer, so only the mean of many is a prediction. A state's shares are as the DFT code divides it among the atoms, and another division would give other shares.", "zero_of_the_shifts": "The blank only adds HfO₂ to HfO₂, which should shift nothing, yet its vacuum step lies 0.26 ± 0.05 V from that of the stack with no layer, for an unknown cause. So the zero of these shifts is unsure by about that much, and those from the blank were mostly more negative than the measured ones.", "threshold_shift_of_all_cells_V": {"mean": -0.892, "standard_error": 0.084, "cells": 124, "mean_from_the_stack_with_no_layer": -0.617}, "r2SCAN": {"vacuum_step_hafnia_less_silica_eV": -0.469, "slab_gap_eV": 1.595, "highest_filled_state_shares": {"O": 0.45, "Si": 0.0, "Hf": 0.02, "Ag": 0.53, "Mo": 0.01}, "lowest_empty_state_shares": {"O": 0.36, "Si": 0.0, "Hf": 0.05, "Ag": 0.01, "Mo": 0.58}, "threshold_shift_V": -0.538, "largest_force_left_eV_per_angstrom": 0.093, "dopants": {"Ag": {"effective_coordination_number": 2.25, "oxygen_bond_angstrom": 2.177, "share_of_its_oxygens_on_Si": 0.22, "share_of_its_oxygens_on_Hf": 0.56}, "Mo": {"effective_coordination_number": 4.41, "oxygen_bond_angstrom": 1.823, "share_of_its_oxygens_on_Si": 0.0, "share_of_its_oxygens_on_Hf": 0.7}}, "Si_O_Si_bridges": 46, "oxygens_on_one_Si": 3, "O_O_bonds": 0}, "structure_from_the_learned_potentials": {"cell_angstrom": [10.5, 10.5, 29.0], "elements": "O Si O Si O O O O O O Si O Si O O O O Si O Si O O O Si O O Si O O O O Si Si Si O O Si O Si O O O O O O O Si Si Si O Si O Si Si O Si O O O O Si O Si Si O O O O O O Si O O Hf O O Hf Hf Hf Hf O Hf O O Hf O Hf Hf Hf Hf O Hf O O O Hf O O Hf Hf O O O O O O O O O O O Hf Hf O O O O O Hf O Hf Hf O Hf Hf O O O Hf O O O O O O O Hf O O O O O O O O O O Ag O O Ag Ag O O Mo Ag Mo O Ag Ag O", "tags": "01110011101001001010010001100110000011100011000111010000011110111111101121121222211212222111122112211222212212121121222121121112222112111112121111111111111111111", "positions_angstrom": [[3.092, 1.121, 7.57], [0.168, 8.674, 11.341], [5.354, 5.928, 9.772], [5.729, 9.138, 10.762], [2.183, 6.984, 5.779], [3.866, 6.94, 7.819], [1.883, 2.179, 9.642], [10.108, 8.226, 9.882], [2.559, 0.684, 11.634], [9.058, 6.115, 8.488], [2.7, 9.807, 10.726], [5.565, 9.463, 7.412], [1.804, 0.98, 8.536], [0.203, 5.792, 10.473], [3.583, 2.873, 5.756], [0.832, 9.074, 6.417], [8.513, 3.872, 10.756], [8.568, 6.41, 6.978], [1.892, 10.094, 9.351], [7.041, 9.083, 7.973], [3.903, 4.361, 8.053], [10.264, 7.557, 12.427], [1.005, 6.893, 8.09], [4.42, 4.039, 6.539], [9.868, 6.897, 6.088], [5.795, 7.796, 11.65], [5.811, 1.589, 11.386], [9.535, 0.22, 5.409], [8.294, 2.97, 8.039], [10.398, 2.175, 12.579], [4.16, 9.283, 10.334], [8.001, 0.454, 5.942], [0.483, 0.132, 6.144], [3.167, 1.306, 5.965], [6.786, 10.088, 5.204], [8.024, 4.979, 6.355], [2.931, 5.098, 11.656], [7.02, 5.574, 11.908], [8.18, 4.488, 12.25], [7.524, 7.674, 7.22], [7.779, 2.079, 5.763], [0.487, 0.898, 7.591], [6.826, 8.956, 9.562], [9.59, 5.127, 12.774], [7.997, 10.326, 7.471], [5.934, 3.531, 6.745], [3.774, 6.914, 6.175], [8.241, 2.689, 9.68], [2.916, 2.135, 10.922], [1.793, 8.695, 11.459], [7.532, 3.424, 6.687], [4.377, 5.598, 12.187], [3.947, 5.738, 8.926], [5.308, 9.598, 5.815], [4.627, 8.132, 5.463], [0.841, 7.464, 6.567], [4.285, 0.281, 5.397], [9.446, 1.59, 10.046], [6.889, 2.015, 10.217], [10.055, 10.126, 11.696], [10.023, 1.189, 11.47], [4.343, 5.45, 5.711], [10.352, 6.743, 9.226], [5.656, 6.208, 11.364], [5.763, 2.21, 12.848], [1.726, 5.725, 12.565], [2.716, 3.487, 11.767], [2.831, 5.606, 10.099], [7.758, 3.663, 13.547], [1.712, 0.873, 5.332], [0.201, 6.024, 12.081], [4.457, 1.952, 10.524], [3.775, 3.112, 21.789], [6.608, 4.82, 18.177], [5.355, 3.049, 18.057], [8.975, 8.359, 23.744], [4.073, 6.588, 19.639], [10.272, 3.108, 23.372], [2.361, 8.36, 22.271], [5.024, 3.108, 23.374], [6.496, 10.108, 21.982], [6.204, 3.124, 14.721], [8.0, 1.329, 20.118], [9.024, 6.607, 21.786], [9.179, 10.001, 19.676], [8.975, 1.361, 23.744], [10.272, 6.607, 23.372], [10.273, 10.107, 23.373], [7.609, 1.358, 22.268], [1.393, 4.986, 18.35], [2.646, 8.441, 20.044], [4.014, 3.11, 19.646], [5.225, 1.364, 19.924], [9.024, 10.107, 21.786], [3.726, 8.361, 23.747], [9.082, 3.169, 19.732], [7.908, 3.048, 18.156], [3.726, 4.865, 23.748], [2.36, 4.861, 22.272], [6.613, 8.344, 18.322], [2.637, 4.84, 20.116], [0.916, 4.858, 23.794], [3.726, 1.361, 23.746], [8.976, 4.86, 23.745], [1.247, 6.61, 21.983], [0.167, 6.656, 18.123], [9.026, 3.108, 21.785], [6.169, 8.357, 23.792], [4.497, 4.008, 14.788], [6.497, 3.108, 21.983], [0.758, 4.476, 16.454], [5.023, 10.107, 23.373], [1.333, 8.331, 18.391], [7.843, 8.374, 20.083], [6.168, 1.358, 23.795], [10.327, 8.302, 19.9], [1.246, 3.108, 21.985], [1.247, 10.11, 21.984], [7.61, 4.858, 22.268], [7.93, 10.127, 18.146], [2.359, 1.36, 22.272], [9.236, 6.581, 19.617], [7.586, 10.175, 14.066], [7.609, 8.359, 22.269], [4.073, 10.13, 19.664], [0.142, 2.059, 19.153], [2.774, 10.375, 18.055], [3.775, 10.109, 21.788], [5.023, 6.607, 23.372], [6.496, 6.608, 21.981], [3.775, 6.611, 21.788], [7.84, 4.852, 20.089], [5.417, 10.138, 18.057], [0.918, 8.358, 23.796], [10.369, 4.758, 19.662], [6.457, 1.392, 16.01], [6.572, 1.364, 18.36], [1.143, 1.497, 16.54], [7.868, 6.598, 18.16], [0.918, 1.358, 23.796], [2.495, 3.047, 18.202], [6.168, 4.857, 23.794], [5.176, 8.334, 19.822], [2.679, 6.568, 18.18], [5.373, 6.62, 17.92], [6.742, 8.617, 16.223], [6.063, 10.484, 11.554], [3.154, 9.161, 15.51], [2.653, 1.33, 20.108], [6.921, 4.47, 16.144], [2.55, 3.972, 15.471], [1.34, 6.534, 15.538], [0.373, 10.23, 18.534], [5.16, 4.86, 19.761], [6.415, 10.105, 15.281], [0.492, 2.012, 14.605], [1.548, 1.29, 18.217], [4.849, 9.863, 14.523], [4.534, 5.91, 15.972], [9.129, 4.505, 15.994], [1.453, 8.49, 16.41]]}, "structure_after_r2SCAN": {"cell_angstrom": [10.5, 10.5, 29.0], "elements": "O Si O Si O O O O O O Si O Si O O O O Si O Si O O O Si O O Si O O O O Si Si Si O O Si O Si O O O O O O O Si Si Si O Si O Si Si O Si O O O O Si O Si Si O O O O O O Si O O Hf O O Hf Hf Hf Hf O Hf O O Hf O Hf Hf Hf Hf O Hf O O O Hf O O Hf Hf O O O O O O O O O O O Hf Hf O O O O O Hf O Hf Hf O Hf Hf O O O Hf O O O O O O O Hf O O O O O O O O O O Ag O O Ag Ag O O Mo Ag Mo O Ag Ag O", "tags": "01110011101001001010010001100110000011100011000111010000011110111111101121121222211212222111122112211222212212121121222121121112222112111112121111111111111111111", "positions_angstrom": [[3.092, 1.121, 7.57], [0.19, 8.652, 11.342], [5.342, 5.916, 9.777], [5.765, 9.056, 10.739], [2.183, 6.984, 5.779], [3.866, 6.94, 7.819], [1.808, 2.143, 9.669], [10.107, 8.221, 9.884], [2.646, 0.613, 11.619], [9.058, 6.115, 8.488], [2.745, 9.743, 10.702], [5.565, 9.463, 7.412], [1.804, 0.98, 8.536], [0.192, 5.775, 10.446], [3.583, 2.873, 5.756], [0.832, 9.074, 6.417], [8.617, 3.909, 10.584], [8.568, 6.41, 6.978], [1.956, 10.078, 9.322], [7.041, 9.083, 7.973], [3.903, 4.361, 8.053], [10.278, 7.522, 12.414], [1.005, 6.893, 8.09], [4.42, 4.039, 6.539], [9.868, 6.897, 6.088], [5.924, 7.737, 11.661], [5.743, 1.555, 11.198], [9.535, 0.22, 5.409], [8.294, 2.97, 8.039], [10.595, 2.274, 12.257], [4.182, 9.127, 10.343], [8.001, 0.454, 5.942], [0.483, 0.132, 6.144], [3.167, 1.306, 5.965], [6.786, 10.088, 5.204], [8.024, 4.979, 6.355], [2.928, 5.06, 11.613], [6.946, 5.37, 11.898], [8.2, 4.35, 12.104], [7.524, 7.674, 7.22], [7.779, 2.079, 5.763], [0.487, 0.898, 7.591], [6.849, 8.851, 9.536], [9.508, 5.106, 12.728], [7.997, 10.326, 7.471], [5.934, 3.531, 6.745], [3.774, 6.914, 6.175], [8.237, 2.67, 9.633], [2.919, 2.07, 10.891], [1.814, 8.636, 11.416], [7.532, 3.424, 6.687], [4.318, 5.672, 12.173], [3.947, 5.738, 8.926], [5.308, 9.598, 5.815], [4.627, 8.132, 5.463], [0.841, 7.464, 6.567], [4.285, 0.281, 5.397], [9.314, 1.461, 9.982], [6.819, 2.146, 10.129], [10.14, 10.129, 11.687], [10.045, 1.169, 11.356], [4.343, 5.45, 5.711], [10.347, 6.746, 9.22], [5.662, 6.162, 11.372], [5.58, 2.133, 12.655], [1.669, 5.609, 12.511], [2.831, 3.444, 11.72], [2.808, 5.586, 10.07], [7.872, 3.206, 13.147], [1.712, 0.873, 5.332], [0.146, 5.982, 12.046], [4.395, 1.846, 10.296], [3.996, 2.798, 21.143], [6.823, 4.552, 17.635], [5.548, 2.766, 17.411], [9.197, 8.045, 23.097], [4.282, 6.284, 19.01], [10.494, 2.794, 22.726], [2.582, 8.046, 21.625], [5.246, 2.794, 22.727], [6.717, 9.794, 21.335], [6.319, 2.902, 14.446], [8.162, 1.008, 19.488], [9.246, 6.293, 21.14], [9.42, 9.735, 19.014], [9.196, 1.047, 23.097], [10.493, 6.293, 22.725], [10.495, 9.793, 22.726], [7.831, 1.044, 21.622], [1.62, 4.678, 17.727], [2.867, 8.108, 19.402], [4.216, 2.806, 19.007], [5.405, 1.057, 19.275], [9.246, 9.793, 21.14], [3.948, 8.047, 23.101], [9.305, 2.825, 19.094], [8.118, 2.715, 17.534], [3.947, 4.551, 23.101], [2.581, 4.547, 21.626], [6.839, 8.024, 17.727], [2.854, 4.561, 19.48], [1.138, 4.544, 23.148], [3.947, 1.047, 23.1], [9.197, 4.546, 23.098], [1.468, 6.296, 21.336], [0.392, 6.34, 17.5], [9.247, 2.794, 21.139], [6.39, 8.043, 23.145], [4.745, 3.977, 14.502], [6.719, 2.794, 21.337], [0.947, 4.146, 15.881], [5.245, 9.793, 22.726], [1.549, 8.006, 17.756], [8.083, 8.092, 19.444], [6.389, 1.044, 23.148], [10.552, 8.009, 19.268], [1.468, 2.794, 21.338], [1.468, 9.796, 21.337], [7.832, 4.544, 21.622], [8.146, 9.829, 17.492], [2.58, 1.046, 21.626], [9.475, 6.279, 18.989], [7.774, 9.9, 13.584], [7.831, 8.045, 21.622], [4.297, 9.8, 19.025], [0.272, 1.519, 18.692], [2.977, 10.023, 17.434], [3.996, 9.795, 21.142], [5.244, 6.293, 22.726], [6.717, 6.294, 21.335], [3.997, 6.297, 21.141], [8.061, 4.538, 19.454], [5.629, 9.808, 17.406], [1.139, 8.044, 23.149], [10.579, 4.398, 18.992], [6.644, 1.077, 15.53], [6.789, 1.061, 17.761], [1.38, 1.202, 16.003], [8.108, 6.308, 17.552], [1.139, 1.044, 23.15], [2.621, 2.724, 17.664], [6.389, 4.543, 23.148], [5.401, 8.031, 19.218], [2.918, 6.254, 17.516], [5.609, 6.305, 17.348], [6.913, 8.218, 15.618], [6.104, 10.479, 11.362], [3.401, 8.801, 14.922], [2.857, 0.984, 19.469], [7.19, 4.306, 15.633], [2.823, 3.755, 15.028], [1.743, 6.3, 14.824], [0.556, 9.846, 17.782], [5.364, 4.543, 19.173], [6.612, 9.786, 14.806], [0.46, 2.276, 14.354], [1.74, 0.913, 17.662], [5.062, 9.605, 13.995], [4.592, 6.126, 15.252], [9.334, 4.366, 15.537], [1.666, 8.194, 15.769]]}, "run_times": ["melt and quench of 2 cells with the learned potential PET-MAD, 64 runs (161 atoms): 1,907 to 6,423 s each on 4 vCPUs (AMD EPYC, Intel Xeon).", "r²SCAN relaxation, 124 runs (161 atoms): 119 to 1,151 s each on 16 vCPUs (AMD EPYC, Intel Xeon).", "HSE06 single point, 4 runs (161 atoms): 482 to 932 s each on 16 vCPUs (AMD EPYC, Intel Xeon)."]}